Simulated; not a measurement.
{"formula": "AgPt2Se4", "space_group": "P2/m", "property": "orbital make-up of the electronic states", "method": {"name": "r²SCAN, with Löwdin's projections of the states", "program": "our DFT code", "known_error": "In our tests on 61 crystals, our DFT code and VASP agreed within 0.05 eV on a centre and 1 point on a share nine times in ten, but another choice of orbitals often changes a share by 10 to 60% of itself, and typically moves a centre by 0.1 eV, or by 0.3 for an early metal's d and 0.7 for a metal's p."}, "notes": ["Our DFT code projects the states on free atoms' orbitals, made orthogonal by Löwdin's method, and our own script averages over energy, so counts and shares are approximate.", "A shell's centre is the mean energy of the middle 80% of its filled states, over all its element's atoms, and its marks are the means around their 10% and 90% points. Its count includes its share of the bonds, so a formally empty shell has one too.", "Energies are from the valence-band top, and states are counted down to −12 eV, or −17 for Se 4p. A shell may have gaps between its marks, so its centre is a mean and needn't be a level. Weight in a distant band can pull a mark far out, and the centre too.", "The shares of the highest filled and the lowest empty state are means over any states that are degenerate with them. Those within 0.3 eV can differ, since a flatter band nearby can outweigh that state.", "The rest of the states lies in shells that aren't named, such as most elements' outer s, or in no orbital, as between the atoms. Most metals' empty p shells aren't projected on, so their neighbours' counts and shares take in part of that weight.", "These states are calculated without spin–orbit coupling, which would split Pt 5d and Se 4p.", "The remaining notes are on the crystal's structure and ground state.", "r²SCAN puts Cu's and Ag's filled d levels too high, so such a compound's gap is typically 0.6 to 1.1 eV too narrow, and can close."], "values": {"filled_shells": {"Ag 4d": {"electrons_per_atom": 9.8, "centre_eV": -3.74, "lower_mark_eV": -4.9, "upper_mark_eV": -2.3}, "Pt 5d": {"electrons_per_atom": 8.5, "centre_eV": -3.66, "lower_mark_eV": -5.8, "upper_mark_eV": -1.5}, "Se 4p": {"electrons_per_atom": 4.4, "centre_eV": -3.5, "lower_mark_eV": -6.2, "upper_mark_eV": -0.7}}, "shares_within_0.3_eV_of_the_valence_band_top_percent": {"Se 4p": 72, "Pt 5d": 17, "Ag 4d": 7, "the rest": 4}, "shares_within_0.3_eV_of_the_conduction_band_bottom_percent": {"Se 4p": 42, "Pt 5d": 36, "Ag 4d": 2, "the rest": 20}, "shares_of_the_highest_filled_state_percent": {"Se 4p": 68, "Pt 5d": 22, "Ag 4d": 8, "the rest": 3}, "shares_of_the_lowest_empty_state_percent": {"Pt 5d": 40, "Se 4p": 34, "Ag 4d": 2, "the rest": 24}}, "structure": {"cell": {"a": 6.568, "b": 7.5, "c": 7.164, "beta": 117.54}, "sites": [["Ag", "2m", 0.2319, 0, 0.4165], ["Pt", "1b", 0, 0.5, 0], ["Pt", "1h", 0.5, 0.5, 0.5], ["Pt", "2j", 0.5, 0.2556, 0], ["Se", "2m", 0.2475, 0, 0.7858], ["Se", "2n", 0.2268, 0.5, 0.7938], ["Se", "4o", 0.3003, 0.2781, 0.2257]], "relaxed_in": "r²SCAN", "starting_structure": "a calculated one, made by putting other elements into a structure from the Materials Project or the Crystallography Open Database and relaxing it with the learned potential PET-OMat"}, "ground_state": {"method": "r²SCAN", "program": "our DFT code", "energy_above_hull_meV_per_atom": 21, "magnetic_order": "none"}, "run_times": {"this_property": ["Our DFT code, r²SCAN single point with density of states (14 atoms, 100 k-points, 720-point k-mesh for the density of states): 56 s on 16 vCPUs (AMD EPYC)."]}}